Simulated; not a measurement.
{"property": "hyperfine couplings of a paramagnetic defect, as ESR and ENDOR would see them", "host": "hafnon, HfSiO₄", "formula": "HfSiO4", "defect": "Y on a site of Hf next to an interstitial H", "symbol": "Y_Hf–H_i", "charge": -1, "spin_S": "1/2", "method": "Every coupling is calculated by DFT, and not measured, in the plane-wave PAW program VASP 6.6.1 (a patched build), with the tensors as in Szász, Hornos, Marsman and Gali (Phys. Rev. B 88, 075202). Each is under its method's name: the screened hybrid HSE06; DD-PBE0, an unscreened hybrid with a share of 1/ε∞ = 0.269 of exact exchange (with ε∞ from r²SCAN in our DFT code); the meta-GGA r²SCAN; or the GGA PBEsol. With less exact exchange a trapped carrier tends to spread further. The cell has 180 sites, on r²SCAN's lattice from our DFT code, with the Γ point alone, a cutoff of 400 eV and the PAW files H, Hf_sv, O, Si_GW and Y_sv. The starting structure and the spin came from an earlier search over sites, shapes and spins, in r²SCAN and HSE06 in our DFT code. HSE06 relaxed it at that spin, aiming at forces under 0.05 eV/Å. Each method was then made self-consistent at that one structure and spin, from HSE06's orbitals. The contact term includes VASP's perturbative term for the core's polarisation at O, which VASP finds with a GGA's potential in every method. It leaves out the frozen core's polarisation at Hf, Si and Y. No quadrupole coupling is given for Hf, as the field gradient there depends too much on the PAW file or on spin–orbit coupling. The calculation is scalar-relativistic, with no spin–orbit coupling, and so has no g shift and no orbital term. It has no vibrations either. Nuclear spins, moments and abundances are from EasySpin's table, after Stone (IAEA INDC(NDS)-0658 and 0650).", "lab_check": "For nuclei other than transition-metal guests' own, the method passed its check against 73 measured couplings of 45 centres: HSE06's median error in a coupling's size was 7%, with 65 within 30%. DD-PBE0's was 7%, r²SCAN's 10% and PBEsol's 19%. HSE06's median error in 16 measured quadrupole couplings' sizes was 8%, and 58 of 71 centres had the point group of their source's model. Signs weren't checked, and many of the measured values were read from abstracts or from others' tables. Another 8 measured centres have no finished calculation.", "known_error": "In tests in HSE06 on a few centres, the largest coupling of the atom with the most spin changed by up to 7% in a cell twice as large (5 centres, in SiC, AlN, Si₃N₄ and HfO₂), by up to 3% with a higher cutoff and finer grids (9 centres), and by under 1% when relaxed further (10). In the first two of those tests, weaker couplings changed by up to 11% and 6%. All of those were at the Γ point. For five more centres in smaller cells of InGaZnO₄, In₂O₃ and ZnO, three of them at a mean-value point, the higher cutoff and finer grids changed none by over 4%. In narrower gaps the spin reaches further, and the errors are larger: for Se⁺ in Si, in PBEsol, 512 sites on a mesh changed the nearest Si's coupling by about 20%, and a weaker one by over a factor of two. Each PAW file was tested on a few small radicals or free ions, against all-electron X2C in PySCF in the same functional, with the coupling's operator by our own code. Each isotope below has VASP's error in a for the worst test with s-like spin, and for the worst with pure p or d spin, whose a comes from polarisation alone, where there was such a test. Those errors are percentages of the all-electron HSE06 value, and a positive one lies on the side away from zero. With p or d spin, much of r²SCAN's and PBEsol's difference from HSE06 in a is this error in the core's treatment, so b and the atoms' spins compare the functionals more fairly. The field gradients weren't tested in that way. Quadrupole couplings of B, Zn, Ga, Ge and In may be somewhat off. Searching 61 defects again, with three times the random moves, found a lower state at 7 of their 183 stable charges (4%).", "definitions": "Couplings are for H = S·A·I, with the state's whole spin S, and include the sign of the isotope's magnetic moment. The isotropic part a is the contact term. The axial part b is half of the dipolar principal value of largest size, so an axial tensor has a + 2b along its axis and a − b across it. At g = 2, 28.0 MHz splits a line by 1 mT. Vzz is the electric field gradient's principal value of largest size, and η is |Vxx − Vyy|/|Vzz|. In the methods other than HSE06, b and Vzz are from the principal values whose axes lie nearest to HSE06's. An atom's spin is the net spin, in electrons, of all the space that is nearer to it than to any other atom, so a vacancy's is shared among its neighbours. The parts by angular momentum are those within its PAW sphere, which misses much of a diffuse orbital and can take in some of a neighbour's. Places are in Å from the defect's middle. They and the axes are in the Cartesian frame of the primitive cell below. A small v is a vacancy.", "notes": ["In the search this charge was never the lowest, at any Fermi level in the gap, so it would be seen only out of equilibrium, as after light or irradiation."], "structure_in_HSE06": {"in_words": "One H lies between the sites, with 2 Si at 1.87 to 1.97 Å and 4 O at 1.90 to 2.11 Å. One Y lies on an 8-fold site of Hf, with 8 O at 2.22 to 2.41 Å and 1 H at 2.71 Å. Those two atoms are 2.71 Å apart.", "atoms_as_element_x_y_z_spin": ["H -0.26 -0.79 1.07 0.60", "Y 0.26 0.79 -1.07 0.00", "Si 0.26 0.78 1.95 0.00", "O -1.03 0.95 0.96 0.14", "Si 0.27 -2.57 0.43 0.00", "O 0.28 -1.44 -0.73 0.07", "O -0.96 -2.63 1.51 0.07", "O 0.26 -0.42 3.08 0.05", "O 2.45 0.78 -1.45 0.00", "O 0.27 2.97 -0.69 0.00", "O -1.93 0.77 -1.44 0.00", "O 0.26 2.04 -3.07 0.00", "O 0.26 -0.48 -3.08 0.00", "O 1.52 0.81 0.95 0.03", "O 1.47 -2.54 1.52 0.01"]}, "spin_on_all_atoms_by_element": {"HSE06": {"H": 0.6, "Hf": 0.02, "O": 0.38, "Si": 0.0, "Y": 0.0}, "DD-PBE0": {"H": 0.6, "Hf": 0.02, "O": 0.38, "Si": 0.0, "Y": 0.0}, "r²SCAN": {"H": 0.58, "Hf": 0.03, "O": 0.4, "Si": 0.0, "Y": 0.0}, "PBEsol": {"H": 0.54, "Hf": 0.03, "O": 0.42, "Si": 0.01, "Y": 0.0}}, "isotopes": {"¹H": {"I": "1/2", "γ/2π_MHz/T": 42.577, "natural_abundance_percent": 99.9885, "tests_on_radicals": {"with s-like spin": {"all_electron_a_in_HSE06_MHz": 1440, "VASP's_error_percent": {"HSE06": 0, "r²SCAN": 1, "PBEsol": 0}}}}, "⁸⁹Y": {"I": "1/2", "γ/2π_MHz/T": -2.095, "natural_abundance_percent": 100.0, "tests_on_radicals": {"with pure d spin": "none", "with s-like spin": {"all_electron_a_in_HSE06_MHz": -782, "VASP's_error_percent": {"HSE06": 3, "r²SCAN": 4, "PBEsol": 3}}, "VASP's_error_in_b_in_HSE06_percent": 8}}, "¹⁷O": {"I": "5/2", "γ/2π_MHz/T": -5.774, "Q_barn": -0.0256, "natural_abundance_percent": 0.038, "tests_on_radicals": {"with s-like spin": {"all_electron_a_in_HSE06_MHz": -275, "VASP's_error_percent": {"HSE06": 3, "r²SCAN": 15, "PBEsol": 6}}, "with pure p spin": {"all_electron_a_in_HSE06_MHz": -58.8, "VASP's_error_percent": {"HSE06": 5, "r²SCAN": 69, "PBEsol": 19}}, "VASP's_error_in_b_in_HSE06_percent": 2}}, "²⁹Si": {"I": "1/2", "γ/2π_MHz/T": -8.465, "natural_abundance_percent": 4.6832, "tests_on_radicals": {"with s-like spin": {"all_electron_a_in_HSE06_MHz": -416, "VASP's_error_percent": {"HSE06": 1, "r²SCAN": -5, "PBEsol": 2}}, "with pure p spin": {"all_electron_a_in_HSE06_MHz": -145, "VASP's_error_percent": {"HSE06": 3, "r²SCAN": -15, "PBEsol": 8}}, "VASP's_error_in_b_in_HSE06_percent": -1}}, "¹⁷⁷Hf": {"I": "7/2", "γ/2π_MHz/T": 1.728, "Q_barn": 3.37, "natural_abundance_percent": 18.6, "tests_on_radicals": {"with pure d spin": "none", "with s-like spin": {"all_electron_a_in_HSE06_MHz": 511, "VASP's_error_percent": {"HSE06": 10, "r²SCAN": 10, "PBEsol": 12}}, "VASP's_error_in_b_in_HSE06_percent": -7}}}, "about_the_shells": "No symmetry was imposed on the runs. The approximate point group has those of the crystal's operations that keep the nearby atoms within 0.07 Å (0.2 Å in a flexible network, if its bonds match), and the main spins and their couplings within 15%, in HSE06 or on a mesh if one was run. Spins and tensors are averaged over it, since the supercell and its k-point often have less symmetry than the defect. Where they split like nuclei by more than that, the group found is too low. A shell is the nuclei of one element that lie about as far from the defect's middle and whose principal values match within about 5% of the largest, by symmetry or by chance. Its values are their mean, and its place, neighbours and axis are those of one of them. Only the defect's own atoms, those with the most spin and the most strongly coupled are given, and none that lies nearly as close to the defect's image in the next cell. The values are for one frozen structure, whose spin can be gathered on fewer atoms than ESR finds. A real centre that hops or tunnels between like distortions shows their average, and one on another of the host's sites may differ.", "approximate_point_group": "C1", "shells": [{"nucleus": "¹H", "count": 1, "role": "the defect's own and the one with the most spin in HSE06", "place_Å": "-0.26 -0.79 1.07", "neighbours": "2 Si at 1.87 to 1.97 Å, 4 O at 1.90 to 2.11 Å and 1 Y at 2.71 Å", "spin_on_each_atom": {"HSE06": 0.597, "DD-PBE0": 0.6, "r²SCAN": 0.583, "PBEsol": 0.54}, "spin_in_its_sphere_in_HSE06": {"s": 0.322, "p": 0.002}, "isotropic_a_MHz": {"HSE06": 1233, "DD-PBE0": 1241, "r²SCAN": 1243, "PBEsol": 1079}, "axial_b_MHz": {"HSE06": -4.4, "DD-PBE0": -4.4, "r²SCAN": -4.52, "PBEsol": -4.32}, "principal_values_in_HSE06_MHz": [1242, 1233, 1224]}, {"nucleus": "⁸⁹Y", "count": 1, "role": "the defect's own", "place_Å": "0.26 0.79 -1.07", "from_the_nearest_atom_with_the_most_spin_Å": 2.71, "neighbours": "8 O at 2.22 to 2.41 Å and 1 H at 2.71 Å", "spin_on_each_atom": {"HSE06": -0.004, "DD-PBE0": -0.004, "r²SCAN": -0.004, "PBEsol": -0.003}, "spin_in_its_sphere_in_HSE06": {"s": -0.001, "p": -0.002, "d": -0.004, "f": -0.001}, "isotropic_a_MHz": {"HSE06": 2.57, "DD-PBE0": 2.66, "r²SCAN": 2.72, "PBEsol": 1.87}, "axial_b_MHz": {"HSE06": 0.03, "DD-PBE0": 0.03, "r²SCAN": 0.07, "PBEsol": 0.0}, "principal_values_in_HSE06_MHz": [2.63, 2.57, 2.52]}, {"nucleus": "¹⁷O", "count": 1, "place_Å": "-1.03 0.95 0.96", "from_the_nearest_atom_with_the_most_spin_Å": 1.9, "neighbours": "1 Si at 1.63 Å, 1 Hf at 2.09 Å and 1 Y at 2.41 Å", "spin_on_each_atom": {"HSE06": 0.136, "DD-PBE0": 0.135, "r²SCAN": 0.141, "PBEsol": 0.139}, "spin_in_its_sphere_in_HSE06": {"s": 0.008, "p": 0.115}, "isotropic_a_MHz": {"HSE06": -59.4, "DD-PBE0": -60.1, "r²SCAN": -65.1, "PBEsol": -51.8}, "core's_part_of_a_in_HSE06_MHz": 19.5, "axial_b_MHz": {"HSE06": -24.0, "DD-PBE0": -24.0, "r²SCAN": -24.9, "PBEsol": -23.2}, "principal_values_in_HSE06_MHz": [-107, -35.6, -35.0], "axis_of_b_in_HSE06": "-0.32 0.95 0.01", "quadrupole_coupling_eQVzz/h_MHz": {"HSE06": -3.25, "DD-PBE0": -3.27, "r²SCAN": -3.05, "PBEsol": -2.84}, "η_in_HSE06": 0.28}, {"nucleus": "¹⁷O", "count": 1, "place_Å": "0.28 -1.44 -0.73", "from_the_nearest_atom_with_the_most_spin_Å": 1.99, "neighbours": "1 Si at 1.62 Å, 1 Hf at 2.14 Å and 1 Y at 2.25 Å", "spin_on_each_atom": {"HSE06": 0.07, "DD-PBE0": 0.07, "r²SCAN": 0.072, "PBEsol": 0.074}, "spin_in_its_sphere_in_HSE06": {"s": 0.007, "p": 0.057}, "isotropic_a_MHz": {"HSE06": -56.5, "DD-PBE0": -56.9, "r²SCAN": -59.8, "PBEsol": -54.0}, "core's_part_of_a_in_HSE06_MHz": 9.15, "axial_b_MHz": {"HSE06": -12.3, "DD-PBE0": -12.4, "r²SCAN": -12.6, "PBEsol": -12.2}, "principal_values_in_HSE06_MHz": [-81.2, -44.4, -44.0], "axis_of_b_in_HSE06": "-0.28 0.39 0.88", "quadrupole_coupling_eQVzz/h_MHz": {"HSE06": -2.87, "DD-PBE0": -2.88, "r²SCAN": -2.73, "PBEsol": -2.6}, "η_in_HSE06": 0.52}, {"nucleus": "¹⁷O", "count": 1, "place_Å": "-0.96 -2.63 1.51", "from_the_nearest_atom_with_the_most_spin_Å": 2.02, "neighbours": "1 Si at 1.64 Å and 2 Hf at 2.12 to 2.28 Å", "spin_on_each_atom": {"HSE06": 0.075, "DD-PBE0": 0.074, "r²SCAN": 0.077, "PBEsol": 0.08}, "spin_in_its_sphere_in_HSE06": {"s": 0.005, "p": 0.063}, "isotropic_a_MHz": {"HSE06": -37.3, "DD-PBE0": -37.7, "r²SCAN": -40.8, "PBEsol": -33.7}, "core's_part_of_a_in_HSE06_MHz": 10.7, "axial_b_MHz": {"HSE06": -13.6, "DD-PBE0": -13.5, "r²SCAN": -13.9, "PBEsol": -13.5}, "principal_values_in_HSE06_MHz": [-64.4, -24.0, -23.6], "axis_of_b_in_HSE06": "0.27 0.95 -0.17", "quadrupole_coupling_eQVzz/h_MHz": {"HSE06": -2.73, "DD-PBE0": -2.74, "r²SCAN": -2.55, "PBEsol": -2.39}, "η_in_HSE06": 0.7}, {"nucleus": "¹⁷O", "count": 1, "place_Å": "0.26 -0.42 3.08", "from_the_nearest_atom_with_the_most_spin_Å": 2.11, "neighbours": "1 Si at 1.65 Å and 2 Hf at 2.13 to 2.20 Å", "spin_on_each_atom": {"HSE06": 0.05, "DD-PBE0": 0.05, "r²SCAN": 0.051, "PBEsol": 0.053}, "spin_in_its_sphere_in_HSE06": {"s": 0.004, "p": 0.041}, "isotropic_a_MHz": {"HSE06": -33.0, "DD-PBE0": -33.3, "r²SCAN": -35.0, "PBEsol": -31.3}, "core's_part_of_a_in_HSE06_MHz": 6.73, "axial_b_MHz": {"HSE06": -9.05, "DD-PBE0": -9.07, "r²SCAN": -9.25, "PBEsol": -8.91}, "principal_values_in_HSE06_MHz": [-51.1, -24.0, -23.9], "axis_of_b_in_HSE06": "0.22 0.19 0.96", "quadrupole_coupling_eQVzz/h_MHz": {"HSE06": 2.78, "DD-PBE0": 2.77, "r²SCAN": 2.54, "PBEsol": 2.52}, "η_in_HSE06": 0.92}, {"nucleus": "²⁹Si", "count": 1, "place_Å": "0.26 0.78 1.95", "from_the_nearest_atom_with_the_most_spin_Å": 1.87, "neighbours": "4 O at 1.62 to 1.65 Å", "spin_on_each_atom": {"HSE06": 0.002, "DD-PBE0": 0.001, "r²SCAN": 0.0, "PBEsol": 0.006}, "spin_in_its_sphere_in_HSE06": {"s": -0.003, "p": -0.003, "d": 0.005}, "isotropic_a_MHz": {"HSE06": 28.0, "DD-PBE0": 28.5, "r²SCAN": 27.0, "PBEsol": 17.7}, "axial_b_MHz": {"HSE06": -1.7, "DD-PBE0": -1.69, "r²SCAN": -1.57, "PBEsol": -2.12}, "principal_values_in_HSE06_MHz": [30.0, 29.5, 24.6], "axis_of_b_in_HSE06": "0.00 0.78 0.63"}, {"nucleus": "¹⁷⁷Hf", "count": 1, "place_Å": "0.26 -2.52 -2.57", "from_the_nearest_atom_with_the_most_spin_Å": 4.07, "neighbours": "8 O at 2.09 to 2.33 Å", "spin_on_each_atom": {"HSE06": 0.01, "DD-PBE0": 0.01, "r²SCAN": 0.011, "PBEsol": 0.013}, "spin_in_its_sphere_in_HSE06": {"s": 0.001, "p": 0.001, "d": 0.01}, "isotropic_a_MHz": {"HSE06": 19.5, "DD-PBE0": 19.4, "r²SCAN": 20.2, "PBEsol": 22.2}, "axial_b_MHz": {"HSE06": 1.54, "DD-PBE0": 1.53, "r²SCAN": 1.49, "PBEsol": 1.77}, "principal_values_in_HSE06_MHz": [22.6, 18.0, 17.9], "axis_of_b_in_HSE06": "0.05 0.52 0.85"}], "agreement_between_methods": {"about": "Each is against HSE06. The overlap is 1 − Σ|s − s′|/Σ(|s| + |s′|) over all atoms, and is 1 where their spins are the same. The counts and the mean are over the shells above that have a principal value of 5 MHz or more in HSE06, and the mean is of the changes' sizes, in the principal value whose axis lies nearest to that of HSE06's largest. DD-PBE0 has nearly HSE06's share of exact exchange in this host, so their agreement is little test.", "DD-PBE0": {"overlap_of_the_atoms'_spins": 1.0, "shells_with_the_same_sign_of_a": "7 of 7", "same_strongest_shell": true, "mean_change_in_the_largest_principal_value_percent": 1}, "r²SCAN": {"overlap_of_the_atoms'_spins": 0.98, "shells_with_the_same_sign_of_a": "7 of 7", "same_strongest_shell": true, "mean_change_in_the_largest_principal_value_percent": 4}, "PBEsol": {"overlap_of_the_atoms'_spins": 0.94, "shells_with_the_same_sign_of_a": "7 of 7", "same_strongest_shell": true, "mean_change_in_the_largest_principal_value_percent": 12}}, "host_crystal": {"space_group": "I4_1/amd", "primitive_cell_Å": ["3.2906 3.2906 2.9854", "-3.2906 -3.2906 2.9854", "3.2906 -3.2906 -2.9854"], "supercell_matrix": [[3, 1, 1], [-1, 0, 2], [-2, -3, -2]], "nearest_image_Å": 13.7}, "run_times": ["a rough start in PBEsol or PBEsol+U, an HSE06 relaxation, and the couplings in HSE06 and then in the three other methods, in VASP (181 atoms): 8,661 s on 16 vCPUs (Intel Xeon)."]}